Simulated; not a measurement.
{"formula": "Y6Rh5Zn", "space_group": "Immm", "property": "plasma frequency and Fermi velocity", "method": {"name": "r²SCAN", "program": "The DFT code and BoltzTraP2 26.3.1", "known_error": "In our tests on 28 metals, its plasma frequencies missed the measured ones by 13% in the median and were mostly too high, most of all in the magnets Fe and FeSn, at 1.7 and 2.6 times the measured."}, "notes": ["BoltzTraP2 interpolated the bands from 980 irreducible k-points. The sums over the Fermi surface are at 300 K, without spin–orbit coupling. The plasma frequency is Drude's, unscreened. All electrons are taken to have one mean free path λ, which isn't calculated. Correlations that make electrons heavier are left out."], "values": {"plasma_frequency_eV": 4.33, "rms_fermi_velocity_1e5_m_per_s": 5.39, "resistivity_times_mean_free_path_1e-16_ohm_m2": 14.8, "lowest_plasma_frequency_eV": 4.17, "highest_plasma_frequency_eV": 4.45, "resistivity_times_mean_free_path_along_best_axis_1e-16_ohm_m2": 14.4, "resistivity_times_mean_free_path_along_worst_axis_1e-16_ohm_m2": 15.1}, "structure": {"cell": {"a": 4.855, "b": 6.875, "c": 14.617}, "sites": [["Y", "4g", 0, 0.2434, 0], ["Y", "8l", 0, 0.2528, 0.331], ["Rh", "2b", 0, 0.5, 0.5], ["Rh", "4i", 0, 0, 0.1671], ["Rh", "4j", 0.5, 0, 0.3344], ["Zn", "2c", 0.5, 0.5, 0]], "relaxed_in": "r²SCAN", "starting_structure": "a calculated one from the Alexandria database"}, "ground_state": {"method": "r²SCAN", "program": "dft", "energy_above_hull_meV_per_atom": 20, "magnetic_order": "none"}, "notes_on_the_results": {"notes": ["The plasma frequency is 4.45 eV along c, 4.37 along a and 4.17 along b, with a root mean square of 4.33. On their own k-mesh, these sums have 0.50 states per eV and atom at the Fermi level.", "The resistivity times λ is 14.4 × 10⁻¹⁶ Ω m² along c, 14.9 along a and 15.1 along b, with a harmonic mean of 14.8."]}, "run_times": {"this_property": ["r²SCAN single point with band energies, 7 runs (12 atoms, 200 k-points): from 11 s (bands at 65 k-points) to 37 s (bands at 980 k-points) on 16 vCPUs (AMD EPYC), summing to 2.6 min.", "BoltzTraP2, band interpolation and Boltzmann transport, 4 runs (12 atoms, 8 bands): from 4 s (65 irreducible k-points) to 11 s (980 irreducible k-points) on 4 vCPUs (AMD EPYC), summing to 26 s.", "Together these used 44 vCPU-minutes."]}}